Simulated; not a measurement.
{"formula": "NiCr2S4", "space_group": "Fd-3m", "property": "magnetocrystalline anisotropy and orbital moments", "method": {"name": "r²SCAN with spin–orbit coupling, by second variation with a local stand-in for r²SCAN's exchange–correlation kernel in the spins' response", "program": "dft", "known_error": "We haven't tested its orbital moments against measurements."}, "notes": ["In the calculated order, spins are parallel out to 3.46 Å, and opposed in all of the Cr–Ni pairs at 4.06 Å and in none of the Ni–Ni pairs at 4.24 Å. The real crystal's pattern can be another.", "Orbital moments are means over a site's atoms, within atomic spheres, in second variation, and positive where parallel to the atom's spin.", "The finest k-mesh has 216 points, with 134 empty bands and a smearing of 0.1 eV.", "The remaining notes are on the crystal's structure and ground state.", "Without a U, r²SCAN can turn an insulating sulfide or selenide with moments into a metal, as r²SCAN did GaV₄S₈ in our tests, though most such metals had no gap in HSE06 either.", "r²SCAN can give a metal moments that are too large, or that the real one lacks, and can choose the wrong order."], "caution": "The crystal's structure or ground state is in some doubt; see the notes after the results.", "values": {"anisotropy_constant_MJ_per_m3": null, "spin_magnetisation_T": 0.4, "orbital_moments_μB": {"spins along a": {"Ni": 0.108, "Cr": -0.015}}}, "structure": {"origin_choice": 2, "cell": {"a": 9.797}, "sites": [["Ni", "8a", 0.125, 0.125, 0.125], ["Cr", "16d", 0.5, 0.5, 0.5], ["S", "32e", 0.2562, 0.2562, 0.2562]], "relaxed_in": "r²SCAN", "starting_structure": "a calculated one from the Alexandria database"}, "ground_state": {"method": "r²SCAN", "program": "dft", "energy_above_hull_meV_per_atom": 11, "magnetic_order": "ferrimagnetic"}, "notes_on_the_results": {"notes": ["Spin–orbit coupling is added to the collinear state by second variation. In r²SCAN the spin moments within atomic spheres are Ni −1.16, Cr 2.68, S −0.15 μB.", "The crystal and its order are cubic, so to second order in the coupling no direction is favoured. The fourth-order constant that is left isn't calculated. In a metal it is usually some hundredths of a MJ/m³, but can be much more where an atom has a large orbital moment.", "The remaining notes are on the crystal's structure and ground state.", "The crystal lies 11 meV per atom above another structure of this formula, one from our own calculations in space group I4_1md."]}, "run_times": {"this_property": ["r²SCAN single point with force-theorem magnetic anisotropy (14 atoms, 6×6×6 k-mesh, spin-polarised): 2.1 min on 4 vCPUs (Intel Xeon)."]}}